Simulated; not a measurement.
{"formula": "Li2CeFeH8", "space_group": "P2/m", "property": "magnetic ground state among collinear orders", "method": {"name": "r²SCAN", "program": "dft", "known_error": "On compounds of Ce, Yb and the actinides in our tests, it told rightly whether a magnet has a net moment or is an antiferromagnet in 29 of 41, and gave moments to 30 of 43 that have no magnetic order. Its competing phases and elements may have used any of our builds. Put on one zero, their energies agreed within 0.13 meV per atom in nine of ten, but about one magnetic run in fifty ended in another state."}, "notes": ["The moments are spins alone, and a site's is that within a sphere whose radius is about 0.4 of its atom's shortest bond.", "The polarisation is averaged over about 0.1 eV.", "r²SCAN leaves the 4f electron of trivalent Ce at the Fermi level, which can make an insulator a metal. A partly filled 4f shell has several states in r²SCAN, and a calculation can end in one that is up to 0.1 eV per atom above the lowest.", "r²SCAN can give a metal moments that are too large, or that the real one lacks, and can choose the wrong order.", "The moment on Ce is the spin alone, without the orbital moment, which opposes the spin and is usually larger."], "caution": "Some of these results are doubtful; see the notes after them.", "values": {"magnetic_order": "ferrimagnetic", "kind_of_order_is_decided_in_this_method": false, "net_moment_μB_per_formula_unit": 0.0, "site_moments_μB": {"Ce": 0.86, "Fe": -0.77}, "spin_polarisation_at_fermi_level_percent": 100, "whole_band_gap_of_the_insulating_spin_eV": 1.53, "list_of_orders": [{"order": "the ground state's order (spins opposed in none of the Fe–Fe pairs at 4.41 Å, none at 4.58 Å, none at 5.30 Å and all of the Ce–Fe pairs at 3.05 Å)", "energy_meV_per_magnetic_atom": 0}, {"order": "spins opposed in all of the Fe–Fe pairs at 4.41 Å, none at 4.58 Å, none at 5.30 Å and all of the Ce–Fe pairs at 3.05 Å", "energy_meV_per_magnetic_atom": 0.8}, {"order": "spins opposed in all of the Fe–Fe pairs at 4.41 Å, all at 4.58 Å, all at 5.30 Å and all of the Ce–Fe pairs at 3.05 Å", "energy_meV_per_magnetic_atom": 7.6}]}, "structure": {"cell": {"a": 4.583, "b": 4.405, "c": 5.301, "beta": 104.3}, "sites": [["Li", "2m", 0.4478, 0, 0.7312], ["Ce", "1b", 0, 0.5, 0], ["Fe", "1h", 0.5, 0.5, 0.5], ["H", "2m", 0.2094, 0, 0.9547], ["H", "2n", 0.4523, 0.5, 0.7865], ["H", "4o", 0.2559, 0.2483, 0.4042]], "relaxed_in": "r²SCAN", "starting_structure": "a calculated one from the Alexandria database"}, "ground_state": {"method": "r²SCAN", "program": "dft", "energy_above_hull_meV_per_atom": 56}, "notes_on_the_results": {"notes": ["Another order lies about as low in the rougher runs, and the net moment is small, so the kind of order isn't decided.", "By their coarse meshes of k-points, the list's energies can be several meV off.", "Spins are opposed in all of the Ce–Fe pairs at 3.05 Å and in all at 3.91 Å.", "This is the lowest state found from 18 collinear starts. The list's distances and energies, per Ce or Fe atom, are from rougher runs with fewer k-points, on the structure relaxed from parallel spins. Some spins of a parallel start turned over by themselves, so there is no relaxed parallel state to compare with. The list leaves out further states, from +7.9 up.", "It is a half-metal, with its gap in the spin of the negative moments.", "The ground state's bands, in r²SCAN, touch or overlap only slightly, and that functional can close a real gap."]}}